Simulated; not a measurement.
{"formula": "K2Fe(CO3)(PO4)", "space_group": "P2_1/m", "property": "electric field gradients and quadrupole couplings", "method": {"name": "r²SCAN+U (U = 2.5 eV on Fe)", "program": "dft", "known_error": "In our tests on 74 crystals, none a known magnet or with a U, 83 quadrupole couplings lay typically 10% from the measured ones, but small ones can be far off, and in four salts with nearly degenerate d orbitals Fe's Mössbauer splittings were mostly 1.6 to 3 times too large."}, "notes": ["The gradients are for atoms at rest. Vzz is the tensor's principal value of largest size. A coupling is the size of eQVzz/h, for the isotope's tabulated quadrupole moment Q (Stone, IAEA, INDC(NDS)-0833, 2021). A site's number counts its element's sites in the structure's order.", "The gradients are those of the magnetic state, whose order, uneven filling of the orbitals or slight distortion can give a site a gradient or an asymmetry that the structure's symmetry forbids. Where it makes a site's atoms differ, the largest is given. An NQR line leaves out the hyperfine field of that order, which would split it.", "The remaining notes are on the crystal's structure and ground state.", "In our tests on oxides, the gap in r²SCAN with a U missed measured ones by 0.5 eV on average, and was about as often too wide as too narrow.", "r²SCAN+U can choose the wrong magnetic order, or give one to a crystal that really has none."], "structure": {"cell": {"a": 5.493, "b": 6.719, "c": 9.688, "beta": 88.65}, "sites": [["K", "4f", 0.2538, 0.0262, 0.2346], ["Fe", "2e", 0.217, 0.25, 0.6342], ["C", "2e", 0.2594, 0.25, 0.8903], ["P", "2e", 0.7251, 0.25, 0.4359], ["O", "2e", 0.0489, 0.25, 0.8319], ["O", "2e", 0.2905, 0.25, 0.0164], ["O", "2e", 0.44, 0.25, 0.7987], ["O", "2e", 0.4486, 0.25, 0.4768], ["O", "2e", 0.8775, 0.25, 0.568], ["O", "4f", 0.2185, 0.562, 0.6495]], "relaxed_in": "r²SCAN+U (U = 2.5 eV on Fe)", "starting_structure": "a calculated one from the Materials Project"}, "values": {"sites": {"K": {"Vzz_1e21_V_per_m2": 1.56, "asymmetry": 0.37, "Vzz_axis": "at 57° to its shortest bond (to O)", "isotope": "39K", "quadrupole_coupling_size_MHz": 2.27, "highest_NQR_line_MHz": 1.16}, "Fe": {"Vzz_1e21_V_per_m2": 4.78, "asymmetry": 0.33}, "C": {"Vzz_1e21_V_per_m2": 2.86, "asymmetry": 0.44}, "P": {"Vzz_1e21_V_per_m2": -1.74, "asymmetry": 0.31}, "O1": {"Vzz_1e21_V_per_m2": 10.7, "asymmetry": 0.27, "isotope": "17O", "quadrupole_coupling_size_MHz": 6.64, "highest_NQR_line_MHz": 1.96}, "O2": {"Vzz_1e21_V_per_m2": -12.3, "asymmetry": 0.73, "isotope": "17O", "quadrupole_coupling_size_MHz": 7.6, "highest_NQR_line_MHz": 2.1}, "O3": {"Vzz_1e21_V_per_m2": 11.1, "asymmetry": 0.09, "isotope": "17O", "quadrupole_coupling_size_MHz": 6.88, "highest_NQR_line_MHz": 2.06}, "O4": {"Vzz_1e21_V_per_m2": 9.96, "asymmetry": 0.4, "isotope": "17O", "quadrupole_coupling_size_MHz": 6.17, "highest_NQR_line_MHz": 1.8}, "O5": {"Vzz_1e21_V_per_m2": 9.78, "asymmetry": 0.29, "isotope": "17O", "quadrupole_coupling_size_MHz": 6.05, "highest_NQR_line_MHz": 1.79}, "O6": {"Vzz_1e21_V_per_m2": 9.8, "asymmetry": 0.15, "isotope": "17O", "quadrupole_coupling_size_MHz": 6.07, "highest_NQR_line_MHz": 1.81}}}, "ground_state": {"method": "r²SCAN+U", "program": "dft", "energy_above_hull_meV_per_atom": 18, "magnetic_order": "antiferromagnetic"}, "run_times": {"this_property": ["r²SCAN+U single point with electric field gradients (48 atoms, 60 k-points, spin-polarised): 55 s on 16 vCPUs (AMD EPYC)."]}}